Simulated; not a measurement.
{"formula": "Sr2PbPuO6", "space_group": "P2_1/c", "property": "effective masses", "method": {"name": "r²SCAN without spin–orbit coupling or phonons, as the bare bands' conductivity masses, averaged over each edge's carriers at 300 K", "program": "The DFT code and BoltzTraP2 26.3.1"}, "notes": ["A carrier's mass is the harmonic mean over directions.", "The distance to the next band is the least at one k-point, among the states within 0.1 eV of the edge.", "The moments are held in their order, which a real crystal may have lost at 300 K. Another order, even of nearly the same energy, can halve or double a heavy mass.", "Values are capped at 50 mₑ. A heavier mass is only rough, and the interpolation's noise can make it far too light.", "In reality an actinide's 5f bands are much changed by spin–orbit coupling and by correlation, which are left out, so the figures for any edge that is made of them are only a rough guide.", "The remaining notes are on the crystal's structure and ground state.", "A partly filled 5f shell has several states in r²SCAN, and a calculation can end in one that is up to 0.1 eV per atom above the lowest, with another gap and another ranking of the magnetic orders.", "r²SCAN puts the filled 5f levels of plutonium too high and the empty ones too low, so the real gap may be much wider than r²SCAN's, as it was by 1.5 to 2 eV in our tests of three dioxides.", "With spin–orbit coupling a gap in r²SCAN is usually too narrow, so it needn't be nearer the real one than the gap without.", "r²SCAN can choose the wrong magnetic order, or give one to a crystal that really has none."], "caution": "Some of these results are doubtful; see the notes after them.", "structure": {"cell": {"a": 5.987, "b": 6.253, "c": 10.422, "beta": 124.7}, "sites": [["Sr", "4e", 0.2304, 0.0537, 0.7447], ["Pb", "2a", 0, 0, 0], ["Pu", "2d", 0.5, 0, 0.5], ["O", "4e", 0.1707, 0.1721, 0.4528], ["O", "4e", 0.2522, 0.7269, 0.4251], ["O", "4e", 0.3935, 0.0609, 0.2754]], "relaxed_in": "r²SCAN", "starting_structure": "a calculated one from the Alexandria database"}, "values": {"electron_mass_mₑ": 15, "electron_masses_by_direction_mₑ": {"along b": 8.8, "at 20° from the normal to the bc plane": 12, "along [10−1]": "over 50"}, "electron_density_of_states_mass_mₑ": 10, "effective_density_of_conduction_states_at_300_K_per_cm3": 8.5e+20, "distance_to_the_next_conduction_band_of_its_spin_eV": 0.0, "hole_mass_mₑ": 13, "hole_masses_by_direction_mₑ": {"along b": 6.5, "at 20° from the normal to the bc plane": 12, "at 20° from c": "over 50"}, "hole_density_of_states_mass_mₑ": 9.5, "effective_density_of_valence_states_at_300_K_per_cm3": 7.3e+20, "distance_to_the_next_valence_band_of_its_spin_eV": 0.0}, "ground_state": {"method": "r²SCAN", "program": "dft", "energy_above_hull_meV_per_atom": 54, "magnetic_order": "antiferromagnetic"}, "notes_on_the_results": {"notes": ["Electrons: 8.85 mₑ along b, 12.0 at 20° from the normal to the bc plane and 660 along [10−1], with a harmonic mean of 15.1. Their density-of-states mass, with all bands and valleys, is 10.5 mₑ. At the edge's own wavevector, the next band of its spin lies 0.03 eV higher. Among the states within 0.1 eV of the edge, that vertical distance falls to zero.", "Holes: 6.51 mₑ along b, 12.2 at 20° from the normal to the bc plane and 600 at 20° from c, with a harmonic mean of 12.7. Their density-of-states mass, with all bands and valleys, is 9.48 mₑ. At the edge's own wavevector, the next band of its spin lies 0.08 eV lower. Among the states within 0.1 eV of the edge, that vertical distance falls to zero.", "The gap of these bands, 0.89 eV, is well under HSE06's, 1.99, so their edges may be other states than the real ones, or have other shapes.", "The magnetic cell is twice as large as the crystal's primitive cell. That folds the bands, so the next band can be the same one, brought from another wavevector.", "The remaining notes are on the crystal's structure and ground state.", "The ground state's moments on plutonium are the spins alone, without the orbital moments that spin–orbit coupling brings. The real moments on plutonium, and their order, may be quite different, or they may vanish.", "The ground state's band edges weren't searched for again with spin–orbit coupling, so its gap with that may be too wide."], "on_the_method": {"known_error": "We have no test on magnets or on bands as narrow as its electrons' and holes', whose masses depend strongly on the functional, and whose real carriers often hop as small polarons."}}, "run_times": {"this_property": ["r²SCAN single point with band energies, 8 runs (40 atoms, 60 k-points, spin-polarised): from 84 s (bands at 1 k-point) to 7.8 min (bands at 160 k-points) on 16 vCPUs (Intel Xeon), summing to 37 min.", "BoltzTraP2, band interpolation and Boltzmann transport (40 atoms, 18 bands, 111 irreducible k-points): 4 s on 4 vCPUs (AMD EPYC).", "Together these used 9.9 vCPU-hours."]}}